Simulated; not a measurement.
{"formula": "Ti5RuPd4", "space_group": "P4/mmm", "property": "Mössbauer parameters", "of": {"nucleus": "99Ru"}, "method": {"name": "r²SCAN", "program": "dft", "known_error": "In our tests its isomer shifts missed 11 measured ones by 0.06 mm/s on average, of a range of 1.9."}, "notes": ["The parameters are for atoms at rest. Velocities are for the γ ray of 89.4 keV. The coupling is eQVzz, for the excited level's tabulated quadrupole moment Q of +231 mb (Stone, IAEA, INDC(NDS)-0833, 2021).", "The hyperfine field rests on the calculated magnetic order, leaves out its orbital and dipolar parts, which can be as large, and isn't given as a value. In our tests on two oxides, with parallel spins, it was 0.9 and 2.9 times the measured one.", "The isomer shift is against Ru metal, from the density at the nucleus by a straight line that is fitted to the measured shifts of 11 sites. Four of those are complex ions, which we calculated in salts of our own choice. We haven't compared this nucleus's calculated couplings with measured ones.", "The gradients are those of the magnetic state, whose order, uneven filling of the orbitals or slight distortion can give a site a gradient or an asymmetry that the structure's symmetry forbids.", "The remaining notes are on the crystal's structure and ground state.", "r²SCAN can give a metal moments that are too large, or that the real one lacks, and can choose the wrong order."], "caution": "The crystal's structure or ground state is in some doubt; see the notes after the results.", "structure": {"cell": {"a": 2.968, "c": 17.553}, "sites": [["Ti", "1a", 0, 0, 0], ["Ti", "2g", 0, 0, 0.2061], ["Ti", "2g", 0, 0, 0.4113], ["Ru", "1d", 0.5, 0.5, 0.5], ["Pd", "2h", 0.5, 0.5, 0.1009], ["Pd", "2h", 0.5, 0.5, 0.3131]], "relaxed_in": "r²SCAN", "starting_structure": "a calculated one from the Alexandria database"}, "values": {"sites": {"Ru": {"isomer_shift_mm_per_s": 0.16, "quadrupole_coupling_mm_per_s": 0.43, "Vzz_1e21_V_per_m2": 5.58, "asymmetry": 0, "Vzz_axis": "along c", "contact_hyperfine_field_T": null}}}, "ground_state": {"method": "r²SCAN", "program": "dft", "energy_above_hull_meV_per_atom": 45, "magnetic_order": "ferrimagnetic", "kind_of_order_is_decided_in_this_method": false}, "notes_on_the_results": {"notes": ["At Ru the calculation gives a contact hyperfine field of zero.", "By Löwdin's projections, Ru's d orbitals hold 7.42 electrons, and dxy + dx²−y² − (dxz + dyz)/2 − dz² is −0.05, with z along the axis of Vzz. These counts move charge from anions to cations, so they compare only between sites with like neighbours, and to about 0.03 electron. A positive imbalance makes Vzz more positive, but uneven p orbitals, which aren't counted, often outweigh it.", "The remaining notes are on the crystal's structure and ground state.", "The magnetic order is undecided, since the lowest states are too close to rank with confidence."]}, "run_times": {"this_property": ["r²SCAN single point with electric field gradients, 2 runs (10 atoms, spin-polarised): 87 s (1,350 k-points) and 2.5 min (2,646 k-points) on 16 vCPUs (AMD EPYC).", "r²SCAN single point (10 atoms, 576 k-points, spin-polarised): 2.8 min on 4 vCPUs (AMD EPYC).", "Together these used 74 vCPU-minutes."]}}